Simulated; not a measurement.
{"formula": "SrZn6Si2", "space_group": "P4/mmm", "property": "relaxed structure and formation energy", "method": {"name": "r²SCAN", "program": "dft", "known_error": "On alloys and other crystals with few anions or none in our tests, it missed measured formation enthalpies by 0.05 eV per atom and volumes by 1.5% on average. Its competing phases and elements may have used any of our builds. Put on one zero, their energies agreed within 0.13 meV per atom in nine of ten, but about one magnetic run in fifty ended in another state."}, "notes": ["A learned potential took the relaxation's first steps, and DFT finished it. No distortion of lower symmetry was looked for, except any that an order of spins or orbitals brings, so the crystal may be unstable against one.", "The hull is built from a list of measured and predicted phases of these elements, in the same method. Most of those were relaxed by a learned potential and then loosely by DFT, which in a few left the potential's cell as it was.", "The states at the Fermi level are averaged over about 0.1 eV.", "A label such as Zn1 counts that element's sites, in the structure's order.", "The formation energy is relative to fcc Sr (ferromagnetic in r²SCAN, unlike the real metal; the moments lower that metal by about 8 meV per Sr atom), hcp Zn and diamond Si.", "Our list of phases has no other structure of this formula, so none was compared."], "values": {"formation_energy_eV_per_atom": -0.139, "energy_above_hull_meV_per_atom": 112, "cohesive_energy_eV_per_atom": 2.36, "band_gap_eV": 0.0, "states_at_fermi_level_per_eV_per_atom": 0.2, "unenhanced_sommerfeld_coefficient_mJ_per_K2_per_mol_of_atoms": 0.48, "density_g_per_cm3": 5.86, "volume_Å3_per_atom": 16.88, "magnetic_order": "none", "dimensions_of_bonding": 3, "is_polar": false, "nearest_neighbours_Å": {"Zn–Si": 2.51, "Zn–Zn": 2.71, "Sr–Si": 3.18}, "neighbours": {"Sr": "8 Si at 3.18 Å and 8 Zn at 3.41 Å", "Zn1": "12 Zn (8 at 2.71 and 4 at 2.91 Å) [cuboctahedron]", "Zn2": "12 Zn (8 at 2.71 and 4 at 2.91 Å)", "Zn3": "2 Si at 2.51 Å, 8 Zn (4 at 2.71 and 4 at 2.91 Å) and 2 Sr at 3.41 Å", "Si": "4 Zn at 2.51 Å, 1 Si at 2.55 Å and 4 Sr at 3.18 Å"}, "lowest_mixture_of_other_formulas": [{"formula": "Sr4Zn51", "space_group": "R-3", "share_of_atoms": 0.569, "formation_energy_eV_per_atom": -0.219, "structure_is_from": "the Materials Project"}, {"formula": "SrZn2Si2", "space_group": "I4/mmm", "share_of_atoms": 0.349, "formation_energy_eV_per_atom": -0.361, "structure_is_by_analogy": true}, {"formula": "Si", "share_of_atoms": 0.083}], "energy_above_that_mixture_meV_per_atom": 112}, "structure": {"cell": {"a": 4.115, "c": 8.972}, "sites": [["Sr", "1a", 0, 0, 0], ["Zn", "1b", 0, 0, 0.5], ["Zn", "1d", 0.5, 0.5, 0.5], ["Zn", "4i", 0, 0.5, 0.3031], ["Si", "2h", 0.5, 0.5, 0.1422]], "relaxed_in": "r²SCAN", "before_relaxation": {"source": "a calculated one from the Alexandria database", "space_group": "P4/mmm", "cell": {"a": 4.209, "c": 8.894}, "sites": [["Sr", "1a", 0, 0, 0], ["Zn", "1b", 0, 0, 0.5], ["Zn", "1d", 0.5, 0.5, 0.5], ["Zn", "4i", 0, 0.5, 0.3021], ["Si", "2h", 0.5, 0.5, 0.14]]}}, "notes_on_the_results": {"notes": ["No lower state came from starting with parallel spins."]}, "run_times": {"relaxation_and_ground_state": ["The learned potential PET-MAD, first guess at the structure, which DFT may not use (9 atoms): 11 s on 4 vCPUs (AMD EPYC).", "r²SCAN single point, 5 runs (9 atoms): from 5 s (216 k-points, light settings) to 13 s (576 k-points) on 4 vCPUs (AMD EPYC), summing to 51 s.", "r²SCAN relaxation (9 atoms, 294 k-points, 5 steps): 13 s on 4 vCPUs (AMD EPYC).", "r²SCAN single point with band energies (9 atoms, 294 k-points, bands at 148 k-points): 5 s on 16 vCPUs (AMD EPYC).", "Together these used 6.3 vCPU-minutes."]}}